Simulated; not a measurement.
{"material": "GaN with Sc on 8.33% of the cation sites, as a (0001) film at -1% biaxial strain", "wanted": "its permittivity, stiffness and piezoelectric constants", "series": ["GaN with 4 Sc on cation sites, in a cell of 48 formula units, as a film: the strain changes", "GaN with 4 X on cation sites, in a cell of 48 formula units, as a film at -1% strain: the element X changes", "GaN with n Sc on cation sites, in a cell of 48 formula units, as a film at -1% strain: the number n changes"], "method": "Plane-wave PAW DFT in our DFT code, at 0 K, in a neutral periodic cell of 48 formula units, Ga44Sc4N48, with a smooth cutoff centred at 570 eV (510 in HSE06). Structures were searched with the learned potential PET-MAD, and relaxed on the forces of r²SCAN+rVV10. The cations are in one fixed quasi-random arrangement. The film is a bulk cell with no surfaces, whose plane is held at this strain from the same composition's stress-free wurtzite phase (positive is tensile). Its height is free. Values in r²SCAN, PBEsol and LDA are each relaxed again in that functional, on its own lattice. Gaps are between the last filled and the first empty level on four k-points that include Γ, after a search for lower electronic states, and HSE06's are on the r²SCAN+rVV10 structures. Optical permittivities and Born charges are by perturbation theory, on k-points that our DFT code refines. The ions' harmonic response, the stiffness and the Berry phases are by finite differences on a shifted 2×2×2 k-mesh.", "definitions": "Permittivities are relative and at fixed strain, stiffnesses are at fixed field, and piezoelectric constants are the proper ones. All are those of one domain, with no part from moving walls, hopping defects or a change of phase. Axis 3 is c, from a cation to the anion that it bonds along c, and the tensors are averaged about it. d33f = e33/C33 and e31f = e31 − e33·C13/C33 are a clamped film's, kt² = e33²/(e33² + ε₀·ε33·C33), and the sound speed is the longitudinal one at open circuit. Stiffnesses are the slopes of the stress in the strained state, and C13 is that of σ3. The effective polar frequency is that at which one vibration with all the Born charges' strength would give the ions' part of the permittivity. The shifts are means along axis 3, for a field or a strain along it, and linearity is tested only there. Coordinations are Hoppe's effective ones.", "known_errors": ["Mean errors of r²SCAN+rVV10 against measurements at room temperature, with marks that were set beforehand: undoped wurtzites' stiffness, 5% on 15 values (mark 10%); undoped wurtzites' piezoelectric constants, 17% on 6 values (mark 20%); undoped wurtzites' static permittivity, 8% on 5 values (mark 15%); d33 in wurtzite alloys other than AlScN, 57% on 4 values (mark 30%), which misses; their gain in d33, 37% on 6 changes with doping (mark 50%); wurtzites' optical permittivity, 12% on 11 values (mark 10%) and 37% on 5 changes with doping (mark 50%), which misses.", "For GaN alone, the sizes were off by these amounts: static permittivity +0 to +1% (2 values); stiffness −2 to +5% (5 values); optical permittivity +1% (1 value).", "Most alloys' measured values are films' or resonators', and laboratories differ by up to about half, so that error may not all be the method's. Strained films, GaN's piezoelectric constants and hosts other than AlN, GaN and ZnO weren't checked against measurements.", "Against denser k-meshes, in three alloys, the semilocal permittivities, stiffnesses and e33 moved by 0.2% at most, and the shears' e by under 2%.", "In 8 polar cells VASP, along our DFT code's patterns of shifts, differed on average by 12.6% in the ions' part of ε33, 1.2% in e33 and 0.3% in C33.", "In 12 nitride alloys, the standard deviation between two or three quasi-random arrangements was 0 to 8% in e33, 1 to 12% in d33f and 0 to 5% in ε33."], "phases": {"wurtzite": {"static_permittivity_33": {"r²SCAN+rVV10": 10.88, "r²SCAN": 10.98, "PBEsol": 11.52, "LDA": 11.07}, "static_permittivity_11": {"r²SCAN+rVV10": 9.6, "r²SCAN": 9.65, "PBEsol": 10.16, "LDA": 9.81}, "optical_permittivity_33": {"r²SCAN+rVV10": 5.65, "r²SCAN": 5.64, "PBEsol": 6.13, "LDA": 5.96}, "optical_permittivity_11": {"r²SCAN+rVV10": 5.42, "r²SCAN": 5.41, "PBEsol": 5.88, "LDA": 5.72}, "e33_C_per_m2": {"r²SCAN+rVV10": 0.82, "r²SCAN": 0.76, "PBEsol": 0.78, "LDA": 0.85}, "e31_C_per_m2": {"r²SCAN+rVV10": -0.55, "r²SCAN": -0.52, "PBEsol": -0.54, "LDA": -0.57}, "e15_C_per_m2": {"r²SCAN+rVV10": -0.36, "r²SCAN": -0.33, "PBEsol": -0.34, "LDA": -0.37}, "d33f_pm_per_V": {"r²SCAN+rVV10": 2.19, "r²SCAN": 2.04, "PBEsol": 2.18, "LDA": 2.23}, "e31f_C_per_m2": {"r²SCAN+rVV10": -0.8, "r²SCAN": -0.74, "PBEsol": -0.77, "LDA": -0.83}, "thickness_coupling_kt2_percent": {"r²SCAN+rVV10": 1.8, "r²SCAN": 1.6, "PBEsol": 1.6, "LDA": 1.9}, "C33_GPa": {"r²SCAN+rVV10": 376, "r²SCAN": 372, "PBEsol": 356, "LDA": 380}, "C11_GPa": {"r²SCAN+rVV10": 354, "r²SCAN": 351, "PBEsol": 334, "LDA": 354}, "C12_GPa": {"r²SCAN+rVV10": 152, "r²SCAN": 147, "PBEsol": 143, "LDA": 154}, "C13_GPa": {"r²SCAN+rVV10": 113, "r²SCAN": 109, "PBEsol": 108, "LDA": 117}, "C44_GPa": {"r²SCAN+rVV10": 87, "r²SCAN": 88, "PBEsol": 82, "LDA": 86}, "sound_speed_along_c_km_per_s": {"r²SCAN+rVV10": 8.02, "r²SCAN": 7.99, "PBEsol": 7.81, "LDA": 7.97}, "gap_eV": {"r²SCAN+rVV10": 2.63, "r²SCAN": 2.62, "PBEsol": 2.15, "LDA": 2.38, "HSE06": 3.51}, "lattice_constants_A": {"r²SCAN+rVV10": [3.173, 5.22], "r²SCAN": [3.18, 5.23], "PBEsol": [3.178, 5.229], "LDA": [3.148, 5.184]}, "what_explains_them_in_r²SCAN+rVV10": {"c_over_a": 1.645, "mean_u": 0.3754, "least_and_most_buckling_of_a_column_A": [0.59, 0.68], "volume_per_cation_site_A3": 22.76, "density_g_per_cm3": 5.958, "by_element": {"Ga": {"coordination": 4.0, "bond_A": 1.939, "bader_charge_e": 1.66, "born_charge_11_33_e": [2.64, 2.77], "shift_against_N_pm_per_MV_per_cm": 0.23, "shift_against_N_pm_per_percent_of_strain": 0.75}, "Sc": {"coordination": 4.0, "bond_A": 2.053, "bader_charge_e": 1.89, "born_charge_11_33_e": [3.01, 3.2], "shift_against_N_pm_per_MV_per_cm": 0.3, "shift_against_N_pm_per_percent_of_strain": 2.29}, "N": {"coordination": 4.0, "bond_A": 1.946, "bader_charge_e": -1.68, "born_charge_11_33_e": [-2.67, -2.81]}}, "mean_stress_in_the_plane_GPa": -4.3, "effective_polar_frequency_11_33_per_cm": [565, 532], "ions'_part_of_the_permittivity_33": {"linear": 5.23, "between fields of ±1 MV/cm": 5.23}, "with_the_ions_clamped": {"e33_C_per_m2": -0.92, "C33_GPa": 452}, "ions'_part_of_e33_C_per_m2": {"linear": 1.75, "between strains of ±0.5%": 1.75}}}}, "changes": {"from": "GaN with Sc on 8.33% of the cation sites, as a (0001) film at 0% biaxial strain", "the wurtzite phase's static permittivity along c": {"r²SCAN+rVV10": -0.22, "r²SCAN": -0.21, "PBEsol": -0.23, "LDA": -0.22, "methods_agree_on_the_sign": "yes"}, "the wurtzite phase's e33, in C/m²": {"r²SCAN+rVV10": -0.17, "r²SCAN": -0.16, "PBEsol": -0.17, "LDA": -0.17, "methods_agree_on_the_sign": "yes"}, "the wurtzite phase's d33 with its plane clamped, in pm/V": {"r²SCAN+rVV10": -0.61, "r²SCAN": -0.6, "PBEsol": -0.65, "LDA": -0.62, "methods_agree_on_the_sign": "yes"}, "the wurtzite phase's thickness coupling kt², in %": {"r²SCAN+rVV10": -0.9, "r²SCAN": -0.8, "PBEsol": -0.9, "LDA": -0.9, "methods_agree_on_the_sign": "yes"}, "the wurtzite phase's C33, in GPa": {"r²SCAN+rVV10": 23, "r²SCAN": 22, "PBEsol": 21, "LDA": 23, "methods_agree_on_the_sign": "yes"}}, "r²SCAN+rVV10_structure_of_the_wurtzite_phase": {"cell_A": [[9.52, 0.0, 0.0], [0.0, 10.993, 0.0], [0.0, 0.0, 10.439]], "fractional_positions": {"Ga": "0.9995 0.0010 0.0002; 0.1658 0.2501 0.9995; 0.0009 0.1668 0.2505; 0.1627 0.4159 0.2483; 0.9971 0.9998 0.5003; 0.1633 0.2508 0.5002; 0.0000 0.1670 0.7499; 0.1648 0.4172 0.7521; 0.9991 0.5003 0.0000; 0.1654 0.7497 0.0001; 0.0013 0.6668 0.2503; 0.1634 0.9159 0.2478; 0.9966 0.4991 0.5006; 0.1627 0.7516 0.5000; 0.0003 0.6660 0.7498; 0.1645 0.9164 0.7532; 0.3327 0.0000 0.0011; 0.5003 0.2484 0.0025; 0.3313 0.1690 0.2485; 0.5024 0.4125 0.2492; 0.5033 0.2475 0.4978; 0.3321 0.1641 0.7519; 0.3322 0.5007 0.0044; 0.4981 0.7512 0.9975; 0.3311 0.6713 0.2486; 0.5006 0.9184 0.2477; 0.5027 0.7518 0.5027; 0.3307 0.6690 0.7513; 0.5006 0.9171 0.7525; 0.6676 0.0002 0.0000; 0.8336 0.2494 0.0000; 0.6681 0.1654 0.2500; 0.8349 0.4134 0.2502; 0.6706 0.9989 0.5000; 0.8335 0.2493 0.4999; 0.6681 0.1632 0.7497; 0.8362 0.4160 0.7506; 0.6679 0.4981 0.0006; 0.8360 0.7516 0.9983; 0.8359 0.9189 0.2499; 0.6721 0.4996 0.5014; 0.8344 0.7504 0.5025; 0.6693 0.6686 0.7508; 0.8348 0.9172 0.7505", "Sc": "0.3329 0.0000 0.4972; 0.5004 0.4149 0.7501; 0.3312 0.5018 0.4921; 0.6669 0.6675 0.2478", "N": "0.0003 0.0024 0.1864; 0.1653 0.2506 0.1856; 0.9990 0.1653 0.4378; 0.1543 0.4128 0.4331; 0.0002 0.0009 0.6878; 0.1669 0.2504 0.6883; 0.9999 0.1669 0.9367; 0.1663 0.4171 0.9397; 0.9982 0.5008 0.1865; 0.1648 0.7498 0.1861; 0.9986 0.6650 0.4380; 0.1556 0.9139 0.4332; 0.0002 0.4996 0.6878; 0.1648 0.7516 0.6877; 0.0003 0.6660 0.9363; 0.1656 0.9165 0.9400; 0.3315 0.0013 0.1900; 0.5004 0.2467 0.1884; 0.3318 0.1767 0.4336; 0.5113 0.4126 0.4368; 0.3317 0.9976 0.6957; 0.5001 0.2386 0.6838; 0.3330 0.1669 0.9392; 0.4985 0.4161 0.9478; 0.3332 0.5006 0.1941; 0.4914 0.7553 0.1820; 0.3332 0.6799 0.4343; 0.5108 0.9140 0.4336; 0.3251 0.5046 0.6893; 0.4999 0.7503 0.6905; 0.3319 0.6666 0.9384; 0.5004 0.9181 0.9388; 0.6682 0.9999 0.1865; 0.8346 0.2480 0.1872; 0.6693 0.1642 0.4367; 0.8340 0.4148 0.4370; 0.6681 0.9975 0.6875; 0.8331 0.2495 0.6874; 0.6669 0.1666 0.9372; 0.8341 0.4156 0.9372; 0.6686 0.4909 0.1855; 0.8430 0.7555 0.1838; 0.6679 0.6662 0.4460; 0.8342 0.9155 0.4372; 0.6764 0.5040 0.6872; 0.8356 0.7516 0.6894; 0.6673 0.6667 0.9399; 0.8338 0.9178 0.9369"}}, "run_times": ["one phase's search with PET-MAD, and its r²SCAN+rVV10 relaxations in our DFT code (96 atoms): 119 s on 4 vCPUs (AMD EPYC).", "one phase's search with PET-MAD, and its r²SCAN+rVV10 relaxations in our DFT code (96 atoms): 130 s on 8 vCPUs (AMD EPYC).", "one phase's r²SCAN+rVV10 relaxations in our DFT code as a clamped film, with starts and steps from PET-MAD (96 atoms): 119 s on 8 vCPUs (AMD EPYC).", "r²SCAN+rVV10 relaxations and responses to fields and strains, for 1 phase, in our DFT code (96 atoms): 99 s on one H200.", "the phases relaxed again in r²SCAN, in our DFT code, with steps from PET-MAD (96 atoms): 136 s on 8 vCPUs (AMD EPYC).", "r²SCAN relaxations and responses to fields and strains, for 1 phase, in our DFT code (96 atoms): 74 s on one H200.", "the phases relaxed again in PBEsol, in our DFT code, with steps from PET-MAD (96 atoms): 74 s on 8 vCPUs (AMD EPYC).", "PBEsol relaxations and responses to fields and strains, for 1 phase, in our DFT code (96 atoms): 65 s on one H200.", "the phases relaxed again in LDA, in our DFT code, with steps from PET-MAD (96 atoms): 68 s on 8 vCPUs (AMD EPYC).", "LDA relaxations and responses to fields and strains, for 1 phase, in our DFT code (96 atoms): 50 s on one H200.", "HSE06 single points in our DFT code, with a search for lower electronic states (96 atoms): 15 s on one H200."]}